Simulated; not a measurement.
{"formula": "Mg2NbNi3Sb3", "space_group": "Cc", "property": "effective masses", "method": {"name": "r²SCAN without spin–orbit coupling or phonons, as the bare bands' conductivity masses, averaged over each edge's carriers at 300 K", "program": "The DFT code and BoltzTraP2 26.3.1", "known_error": "We have no test on the edges of a gap that may lie between d levels, whose masses depend strongly on the functional."}, "notes": ["A carrier's mass is the harmonic mean over directions.", "The distance to the next band is the least at one k-point, among the states within 0.1 eV of the edge.", "Coordinates of k are in the reciprocal axes of the conventional cell."], "caution": "The crystal's structure or ground state is in some doubt; see the notes after the results.", "values": {"electron_mass_mₑ": 1.1, "electron_masses_by_direction_mₑ": {"at 5° from [101]": 0.94, "along b": 0.96, "at 5° from [10−1]": 1.4}, "electron_density_of_states_mass_mₑ": 1.7, "effective_density_of_conduction_states_at_300_K_per_cm3": 5.8e+19, "conduction_bottom_at": "zone-boundary point k = (0, 1, 0)", "distance_to_the_next_conduction_band_eV": 0.03, "hole_mass_mₑ": 0.76, "hole_masses_by_direction_mₑ": {"at 4° from [101]": 0.55, "along b": 0.77, "at 4° from [10−1]": 1.3}, "hole_density_of_states_mass_mₑ": 1.2, "effective_density_of_valence_states_at_300_K_per_cm3": 3.4e+19, "valence_top_at": "zone-boundary point k = (0, 1, 0)", "distance_to_the_next_valence_band_eV": 0.0}, "structure": {"cell": {"a": 7.361, "b": 12.738, "c": 7.344, "beta": 109.42}, "sites": [["Mg", "4a", 0, 0.0835, 0], ["Mg", "4a", 0.0048, 0.2507, 0.5004], ["Nb", "4a", 0.0059, 0.4169, 0.004], ["Ni", "4a", 0.3628, 0.4162, 0.1212], ["Ni", "4a", 0.3844, 0.2416, 0.6216], ["Ni", "4a", 0.3881, 0.0762, 0.1369], ["Sb", "4a", 0.2465, 0.0839, 0.7541], ["Sb", "4a", 0.2548, 0.2477, 0.2506], ["Sb", "4a", 0.258, 0.4131, 0.7489]], "relaxed_in": "r²SCAN", "starting_structure": "a calculated one from the Open Quantum Materials Database"}, "ground_state": {"method": "r²SCAN", "program": "dft", "energy_above_hull_meV_per_atom": 0, "magnetic_order": "none"}, "notes_on_the_results": {"notes": ["The remaining notes are on the crystal's structure and ground state.", "Without spin–orbit coupling, a narrow gap in r²SCAN of a compound of Sb, Te, Hg or Tl can be too wide as well as too narrow."]}, "run_times": {"this_property": ["r²SCAN single point with band energies, 6 runs (18 atoms, 80 k-points): from 28 s (bands at 63 k-points) to 1.7 min (bands at 320 k-points) on 16 vCPUs (AMD EPYC), summing to 6.0 min.", "BoltzTraP2, band interpolation and Boltzmann transport (18 atoms, 6 bands, 704 irreducible k-points): 29 s on 4 vCPUs (AMD EPYC).", "Together these used 98 vCPU-minutes."]}}